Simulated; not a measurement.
{"formula": "Fe6CoPt", "space_group": "R-3m", "property": "plasma frequency and Fermi velocity", "method": {"name": "r²SCAN", "program": "The DFT code and BoltzTraP2 26.3.1", "known_error": "In our tests on 28 metals, its plasma frequencies missed the measured ones by 13% in the median and were mostly too high, most of all in the magnets Fe and FeSn, at 1.7 and 2.6 times the measured."}, "notes": ["BoltzTraP2 interpolated the bands from 512 irreducible k-points. The sums over the Fermi surface are at 300 K, without spin–orbit coupling. The plasma frequency is Drude's, unscreened. All electrons are taken to have one mean free path λ, which isn't calculated. Correlations that make electrons heavier are left out.", "These are the figures of the magnetic order that is given, and can change much with that order.", "The remaining notes are on the crystal's structure and ground state.", "r²SCAN puts the magnetic metals Cr, Fe and Co too low in energy beside many of their compounds, so one that has been made can seem unstable, most of all where that element is among its competing phases.", "r²SCAN can give a metal moments that are too large, or that the real one lacks, and can choose the wrong order."], "structure": {"cell": {"a": 4.105, "c": 20.119}, "sites": [["Fe", "6c", 0, 0, 0.1207], ["Fe", "6c", 0, 0, 0.2505], ["Fe", "6c", 0, 0, 0.3714], ["Co", "3a", 0, 0, 0], ["Pt", "3b", 0, 0, 0.5]], "relaxed_in": "r²SCAN", "starting_structure": "a calculated one from the Alexandria database"}, "values": {"plasma_frequency_eV": 5.56, "rms_fermi_velocity_1e5_m_per_s": 5.62, "resistivity_times_mean_free_path_1e-16_ohm_m2": 12.4, "lowest_plasma_frequency_eV": 5.48, "highest_plasma_frequency_eV": 5.71, "resistivity_times_mean_free_path_along_best_axis_1e-16_ohm_m2": 12.4, "resistivity_times_mean_free_path_along_worst_axis_1e-16_ohm_m2": 12.5, "spin_polarisation_of_current_percent": 81}, "ground_state": {"method": "r²SCAN", "program": "dft", "energy_above_hull_meV_per_atom": 17, "magnetic_order": "ferromagnetic"}, "notes_on_the_results": {"notes": ["The plasma frequency is 5.48 eV in the ab plane and 5.71 along c, with a root mean square of 5.56.", "The resistivity times λ is 12.4 × 10⁻¹⁶ Ω m² in the ab plane and 12.5 along c, with a harmonic mean of 12.4.", "The mean plasma frequency is 5.29 eV for the majority spin and 1.70 eV for the minority spin, which add in squares. In these sums the two spins have 0.14 and 0.32 states per eV and atom, with root-mean-square velocities of 9.81 and 2.05 × 10⁵ m/s. With one relaxation time, the current's spin polarisation is 81%, in favour of the majority spin."]}, "run_times": {"this_property": ["r²SCAN single point with band energies, 6 runs (8 atoms, 864 k-points, spin-polarised): from 14 s (bands at 98 k-points) to 25 s (bands at 320 k-points) on 16 vCPUs, summing to 1.9 min.", "BoltzTraP2, band interpolation and Boltzmann transport, 3 runs (8 atoms, 11 bands): from 20 s (213 irreducible k-points) to 26 s (512 irreducible k-points) on 4 vCPUs (AMD EPYC), summing to 69 s.", "Together these used 35 vCPU-minutes."]}}